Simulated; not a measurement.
{"formula": "CsCu2H3", "space_group": "Cmcm", "property": "band gap", "method": {"name": "HSE06, without phonons or spin–orbit coupling, but for the values that name the coupling", "program": "dft", "known_error": "In our tests on 80 compounds of Cu or Ag, HSE06 missed the measured gap by 0.35 eV on average, and was usually too narrow."}, "notes": ["Coordinates of k are in the reciprocal axes of the conventional cell."], "values": {"band_gap_eV": 2.64, "gap_type": "direct", "valence_top_at": "zone-boundary point k = (0, 1, 0.5)", "conduction_bottom_at": "zone-boundary point k = (0, 1, 0.5)", "least_direct_gap_eV": 2.64, "band_gap_with_spin_orbit_eV": 2.63}, "structure": {"cell": {"a": 8.172, "b": 10.812, "c": 4.704}, "sites": [["Cs", "4c", 0, 0.1861, 0.25], ["Cu", "8e", 0.3496, 0, 0], ["H", "4c", 0, 0.5672, 0.25], ["H", "8g", 0.2434, 0.9255, 0.25]], "relaxed_in": "r²SCAN", "starting_structure": "a calculated one, made by putting other elements into a structure from the Materials Project or the Crystallography Open Database and relaxing it with the learned potential PET-OMat"}, "ground_state": {"method": "r²SCAN", "program": "dft", "energy_above_hull_meV_per_atom": 33, "band_gap_eV": 1.82, "magnetic_order": "none"}, "notes_on_the_results": {"notes": ["The gap with spin–orbit coupling is HSE06's, less the 0.01 eV that the coupling takes from the gap in r²SCAN on this structure."]}, "run_times": {"this_property": ["HSE06 single point with band energies (12 atoms, 54 k-points, bands at 5 k-points): 13 s on 16 vCPUs (AMD EPYC).", "r²SCAN+SOC single point with band energies (12 atoms, 54 k-points, with a search for the band edges over many further k-points): 13 s on 16 vCPUs (AMD EPYC).", "Together these used 6.9 vCPU-minutes.", "Of these, the runs added for a study of the band edges with spin–orbit coupling (methods run: r²SCAN+SOC) used 3.5 vCPU-minutes.", "A calculation may also rest on runs that weren't added for it."]}}